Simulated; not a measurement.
{"formula": "Sr5P8", "space_group": "C2/m", "property": "point defect", "of": {"defect": "As on P's site", "site": ["P", "4i", 0.2891, 0, 0.7391]}, "method": {"name": "HSE06 supercell at one k-point, with the atoms held where r²SCAN+rVV10 left them after a search in PBEsol, and corrected for its size", "program": "VASP 6.6.1, with our DFT code for the band gap and the permittivities, and pydefect 0.10.1 for the correction"}, "notes": ["Charges from +2 to −2 were calculated, in a supercell of 52 atoms whose images lie 11.4 Å apart. There, at one mean-value k-point, away from Γ, VASP relaxed 16 defect structures with PBEsol, and then, with r²SCAN+rVV10, the best at each charge that the defect held. A relaxation stops, often at its first step in the second functional, once it is predicted to gain under 4 meV more in the first or 8 meV in the second, and that gain is counted. One that runs out of steps may have up to 50 meV left. The size correction (after Kumagai and Oba) uses a static permittivity of 14 to 23 by axis. Of three sites it is on the one that is lowest at a charge of 0, by 0.01 and 0.30 eV in PBEsol. Its other charges were started only there, and on another site its levels may differ.", "An electron that might trap itself beside it wasn't sought. Only the nearest neighbours are listed, so longer bonds may be left out.", "The remaining notes are on the crystal's structure and ground state.", "The gap in r²SCAN+rVV10 is typically 20 to 30% too narrow, by our tests."], "structure": {"cell": {"a": 7.219, "b": 12.406, "c": 7.826, "beta": 108.19}, "sites": [["Sr", "2a", 0, 0, 0], ["Sr", "4g", 0, 0.3234, 0], ["Sr", "4h", 0, 0.1651, 0.5], ["P", "4i", 0.2891, 0, 0.7391], ["P", "4i", 0.4481, 0, 0.3393], ["P", "8j", 0.2245, 0.3527, 0.7352]], "relaxed_in": "r²SCAN+rVV10", "starting_structure": "a calculated one, made by putting other elements into a structure from the Materials Project or the Crystallography Open Database and relaxing it with the learned potential PET-OMat"}, "values": {"host_band_gap_eV": 1.87, "stable_charges": [0], "transition_levels": []}, "ground_state": {"method": "r²SCAN+rVV10", "program": "our DFT code", "energy_above_hull_meV_per_atom": 5, "magnetic_order": "none"}, "notes_on_the_results": {"notes": ["VASP then ran HSE06 on three of the defect's structures and on the perfect cell, with the atoms held. Those are the states that were stable in r²SCAN or might become so, and the hybrid hasn't tested any other charge. The valence-band top is the perfect cell's highest level, moved by r²SCAN's step from its k-point to the true top, and the gap of 1.9 eV is HSE06's by our DFT code.", "The defect is neutral at every Fermi level, with no level found in the gap. No positive state was found to be stable in the gap (though the crossing (+1/0) lies only 0.13 eV inside the valence band). No negative state was found to be stable in the gap (though the crossing (0/−1) lies only 0.20 eV inside the conduction band).", "Counting from the valence-band top, the study from r²SCAN+rVV10's energies, in the same gap, has no level in the gap.", "At a charge of 0, it has 1 P at 2.29 Å, where P had 1 P at 2.17 Å."], "on_the_method": {"known_error": "This sort of defect wasn't checked systematically, but donors' levels deeper than 0.1 eV were 0.3 eV from measured ones on average, and anion vacancies' 0.5 eV."}}, "run_times": {"this_property": ["Our DFT code, r²SCAN single point, 2 runs (13 atoms): 5 s (30 k-points) and 23 s (120 k-points) on 4 vCPUs (AMD EPYC).", "Our DFT code, r²SCAN single point with band energies, 2 runs (13 atoms, 30 k-points): 6 s (bands at 46 k-points) and 10 s (bands at 78 k-points) on 16 vCPUs (AMD EPYC).", "Our DFT code, r²SCAN single point with band energies, 2 runs (13 atoms, 30 k-points): 13 s (bands at 10 k-points) and 14 s (bands at 30 k-points) on 4 vCPUs (AMD EPYC).", "Our DFT code, HSE06 single point with band energies (13 atoms, 48 k-points, bands at 6 k-points): 2.8 min on 16 vCPUs (AMD EPYC).", "Our DFT code, r²SCAN single point with band energies (13 atoms, 63 k-points, bands at 4 k-points): 12 s on 4 vCPUs (Intel Xeon).", "Our DFT code, r²SCAN DFPT Γ-point phonons, permittivity and Born charges with their ground state (13 atoms, 84 k-points, further k-points of its own for the field's response): 74 s on 16 vCPUs (AMD EPYC).", "pydefect, finite-size charge corrections, 31 runs: 2 to 4 s each on 4 vCPUs, summing to 72 s.", "Its runs, timed or not, include those on the perfect crystal, and the semilocal search for the defect's structures."]}}